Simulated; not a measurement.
{"series": "Reduction of M(IV) with 3 × fluoride, at a net charge of −1, to M(III), with a proton for each electron", "what_changes": "the element M", "about": "These values are gathered from the members' own records, and the series may have further members that aren't given here. A pair of members is compared in the methods that have both. The methods disagree on it if two put it in opposite orders, each by more than any stated margin, and it's otherwise too close to tell if one is within that margin. Signs are counted likewise. A percentage is null where the mean size is within the margin. Agreement between methods doesn't show that they're right.", "quantities": [{"quantity": "standard potential against the hydrogen electrode, in V, with 12 outer waters", "methods_and_checks": ["Single points in def2-TZVPD and SMD water, with any CCSD(T) in a local approximation (DLPNO) and near its basis limit, on B3LYP-D4's structures and vibrations of the lowest forms that a learned potential proposed, at 25 °C. Any CCSD(T) has ωB97M-V's outer waters. All methods share their arrangements, which scatter by about 6 kJ/mol a solute, so small differences between members may be chance. Against 76 potentials that were measured, or follow from measured constants, ωB97M-V's values with 12 outer waters were 0.20 V off on average (34% of their mean size), with a mean error of +0.12. The other methods' average misses were: PBE0-D3(BJ) 0.19, r²SCAN-D4 0.31, CCSD(T) 0.08 (on 12). Between like-charged cases that differ only in the ion or the ligand, the 104 changes were off by 35% of their measured mean size, and 96% of the 83 of 0.2 V or more had the right sign. Within one oxidation state, the 46 changes were off by 14% of their measured mean size, and 100% of the 35 of 0.2 V or more had the right sign. The check of ωB97M-V, whose marks were 0.3 V, 50% and 85%, was passed."], "members": [{"member": "Ti", "note": "[TiF₃(OH)₂]⁻ + H₂O + H⁺ + e⁻ ⇌ [TiF₃(OH)(H₂O)₂]⁻.", "ωB97M-V": 0.18, "PBE0-D3(BJ)": -0.08, "r²SCAN-D4": -0.56}, {"member": "V", "note": "[VOF₃(H₂O)]⁻ + H₂O + H⁺ + e⁻ ⇌ [VF₃(OH)(H₂O)₂]⁻.", "ωB97M-V": 0.5, "PBE0-D3(BJ)": 0.28, "r²SCAN-D4": -0.1}, {"member": "Mo", "note": "[MoF₃(OH)₂(H₂O)]⁻ + H⁺ + e⁻ ⇌ [MoF₃(OH)(H₂O)₂]⁻.", "ωB97M-V": 0.3, "PBE0-D3(BJ)": 0.2, "r²SCAN-D4": -0.05}, {"member": "Ru", "note": "[RuF₃(OH)₂(H₂O)]⁻ + H⁺ + e⁻ ⇌ [RuF₃(OH)(H₂O)₂]⁻.", "ωB97M-V": 0.98, "PBE0-D3(BJ)": 0.69, "r²SCAN-D4": 0.22}], "agreement": {"margin": 0.05, "all methods": {"on_each_member's_sign": {"agree": 1, "disagree": 2, "too_close_to_tell": 1}, "on_each_pair's_order": {"agree": 5, "disagree": 0, "too_close_to_tell": 1}}, "PBE0-D3(BJ) against ωB97M-V": {"on_each_member's_sign": {"agree": 3, "disagree": 1}, "on_each_pair's_order": {"agree": 6, "disagree": 0}, "mean_difference": -0.217, "mean_absolute_difference_as_percent_of_the_mean_size": 44.4, "mean_absolute_difference_in_changes_between_members_as_percent_of_their_mean_size": 23.5}, "r²SCAN-D4 against ωB97M-V": {"on_each_member's_sign": {"agree": 1, "disagree": 2, "too_close_to_tell": 1}, "on_each_pair's_order": {"agree": 5, "disagree": 0, "too_close_to_tell": 1}, "mean_difference": -0.613, "mean_absolute_difference_as_percent_of_the_mean_size": 125.0, "mean_absolute_difference_in_changes_between_members_as_percent_of_their_mean_size": 52.7}}}, {"quantity": "standard potential against the hydrogen electrode, in V, with no outer waters", "methods_and_checks": ["Single points in def2-TZVPD and SMD water, with any CCSD(T) in a local approximation (DLPNO) and near its basis limit, on B3LYP-D4's structures and vibrations of the lowest forms that a learned potential proposed, at 25 °C. Each species' form was chosen by ωB97M-V, allowing for outer waters, and so needn't be its lowest without them, or in another method. Against 76 potentials that were measured, or follow from measured constants, ωB97M-V's values with no outer waters were 0.47 V off on average (83% of their mean size), with a mean error of +0.43. The other methods' average misses were: PBE0-D3(BJ) 0.36, r²SCAN-D4 0.27, LC-ωPBE-D3(BJ) 0.44, CCSD(T) 0.29 (on 12). Between like-charged cases that differ only in the ion or the ligand, the 104 changes were off by 29% of their measured mean size, and 99% of the 83 of 0.2 V or more had the right sign. Within one oxidation state, the 46 changes were off by 18% of their measured mean size, and 100% of the 35 of 0.2 V or more had the right sign. The check of ωB97M-V, whose marks were 0.3 V, 50% and 85%, was missed."], "members": [{"member": "Ti", "note": "[TiF₃(OH)₂]⁻ + H₂O + H⁺ + e⁻ ⇌ [TiF₃(OH)(H₂O)₂]⁻.", "ωB97M-V": -0.38, "PBE0-D3(BJ)": -0.61, "r²SCAN-D4": -1.07, "LC-ωPBE-D3(BJ)": -0.35}, {"member": "V", "note": "[VOF₃(H₂O)]⁻ + H₂O + H⁺ + e⁻ ⇌ [VF₃(OH)(H₂O)₂]⁻.", "ωB97M-V": 0.24, "PBE0-D3(BJ)": 0.05, "r²SCAN-D4": -0.37, "LC-ωPBE-D3(BJ)": 0.15}, {"member": "Mo", "note": "[MoF₃(OH)₂(H₂O)]⁻ + H⁺ + e⁻ ⇌ [MoF₃(OH)(H₂O)₂]⁻.", "ωB97M-V": -0.36, "PBE0-D3(BJ)": -0.47, "r²SCAN-D4": -0.76, "LC-ωPBE-D3(BJ)": -0.31}, {"member": "Ru", "note": "[RuF₃(OH)₂(H₂O)]⁻ + H⁺ + e⁻ ⇌ [RuF₃(OH)(H₂O)₂]⁻.", "ωB97M-V": 0.68, "PBE0-D3(BJ)": 0.33, "r²SCAN-D4": -0.13, "LC-ωPBE-D3(BJ)": 0.55}], "agreement": {"margin": 0.05, "all methods": {"on_each_member's_sign": {"agree": 2, "disagree": 2}, "on_each_pair's_order": {"agree": 5, "disagree": 0, "too_close_to_tell": 1}}, "PBE0-D3(BJ) against ωB97M-V": {"on_each_member's_sign": {"agree": 3, "disagree": 0, "too_close_to_tell": 1}, "on_each_pair's_order": {"agree": 5, "disagree": 0, "too_close_to_tell": 1}, "mean_difference": -0.22, "mean_absolute_difference_as_percent_of_the_mean_size": 53.0, "mean_absolute_difference_in_changes_between_members_as_percent_of_their_mean_size": 20.1}, "r²SCAN-D4 against ωB97M-V": {"on_each_member's_sign": {"agree": 2, "disagree": 2}, "on_each_pair's_order": {"agree": 5, "disagree": 0, "too_close_to_tell": 1}, "mean_difference": -0.628, "mean_absolute_difference_as_percent_of_the_mean_size": 151.2, "mean_absolute_difference_in_changes_between_members_as_percent_of_their_mean_size": 34.7}, "LC-ωPBE-D3(BJ) against ωB97M-V": {"on_each_member's_sign": {"agree": 4, "disagree": 0}, "on_each_pair's_order": {"agree": 5, "disagree": 0, "too_close_to_tell": 1}, "mean_difference": -0.035, "mean_absolute_difference_as_percent_of_the_mean_size": 18.1, "mean_absolute_difference_in_changes_between_members_as_percent_of_their_mean_size": 17.5}}}]}